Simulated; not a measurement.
{"formula": "Ni8In2Sb", "space_group": "C2/m", "property": "electric field gradients and quadrupole couplings", "method": {"name": "r²SCAN", "program": "our DFT code", "known_error": "In our tests on 74 crystals, 83 quadrupole couplings of various elements lay typically 10% from the measured ones, and within 25% four times in five, though small ones can be far off."}, "notes": ["The gradients are for atoms at rest. Vzz is the tensor's principal value of largest size. A coupling is the size of eQVzz/h, for the isotope's tabulated quadrupole moment Q (Stone, IAEA, INDC(NDS)-0833, 2021). A site's number counts its element's sites in the structure's order.", "Spin–orbit coupling is left out, which can move the gradients at and beside In and Sb. In our tests it moved some heavy elements' by next to nothing, and Bi's in Bi₂Se₃ by over half.", "The gradient at Ni1, Ni2, Ni3 and Ni4 is less sure than the known error says. In our repeats of gradients over 0.3 × 10²¹ V/m² that passed our other checks, our DFT code's and VASP's sizes differed by over a quarter at 17 of 48 sites of Ni and 12 of 44 of Ir, against 4% of all others."], "caution": "Some of these results are doubtful; see the notes after them.", "structure": {"cell": {"a": 13.227, "b": 3.822, "c": 5.852, "beta": 106.71}, "sites": [["Ni", "4i", 0.0841, 0, 0.455], ["Ni", "4i", 0.1747, 0, 0.9084], ["Ni", "4i", 0.3605, 0, 0.8268], ["Ni", "4i", 0.4657, 0, 0.2828], ["In", "4i", 0.2831, 0, 0.3463], ["Sb", "2a", 0, 0, 0]], "relaxed_in": "r²SCAN", "starting_structure": "a guess, made by putting other elements into a known structure and scaling its cell"}, "values": {"sites": {"Ni1": {"Vzz_1e21_V_per_m2": -1.69, "asymmetry": 0.72, "isotope": "61Ni", "quadrupole_coupling_size_MHz": 6.6, "highest_NQR_line_MHz": 3.58}, "Ni2": {"Vzz_1e21_V_per_m2": 1.92, "asymmetry": 0.6, "isotope": "61Ni", "quadrupole_coupling_size_MHz": 7.53, "highest_NQR_line_MHz": 3.98}, "Ni3": {"Vzz_1e21_V_per_m2": -3.97, "asymmetry": 0.24, "isotope": "61Ni", "quadrupole_coupling_size_MHz": 15.6, "highest_NQR_line_MHz": 7.86}, "Ni4": {"Vzz_1e21_V_per_m2": -2.81, "asymmetry": 0.37, "isotope": "61Ni", "quadrupole_coupling_size_MHz": 11.0, "highest_NQR_line_MHz": 5.63}, "In": {"Vzz_1e21_V_per_m2": 4.51, "asymmetry": 0.73, "isotope": "115In", "quadrupole_coupling_size_MHz": 84.1, "highest_NQR_line_MHz": 13.4}, "Sb": {"Vzz_1e21_V_per_m2": -4.95, "asymmetry": 0.42, "Vzz_axis": "towards a neighbouring Ni", "isotope": "121Sb", "quadrupole_coupling_size_MHz": 65.0, "highest_NQR_line_MHz": 18.9}}}, "ground_state": {"method": "r²SCAN", "program": "our DFT code", "energy_above_hull_meV_per_atom": 103, "magnetic_order": "none"}, "notes_on_the_results": {"notes": ["By Löwdin's projections, Sb's p orbital along the axis of Vzz holds 1.22 electrons, and the two across it 1.21 each on average. These counts move charge from anions to cations, so they compare only between sites with like neighbours, and to about 0.03 electron. In our tests an imbalance of under 0.2 electron followed the gradient poorly.", "At Ni1, Ni2, Ni3, Ni4 and In, a coarser mesh of k-points may change the gradient by up to a quarter, or by 0.04 × 10²¹ V/m² where it is small.", "The remaining notes are on the crystal's structure and ground state.", "The crystal's relaxation moved far from the starting structure."]}, "run_times": {"this_property": ["Our DFT code, r²SCAN single point with electric field gradients, 2 runs (11 atoms): 25 s (720 k-points) and 37 s (1,440 k-points) on 16 vCPUs (AMD EPYC).", "Our DFT code, r²SCAN single point (11 atoms, 720 k-points): 25 s on 16 vCPUs (AMD EPYC).", "Together these used 23 vCPU-minutes."]}}